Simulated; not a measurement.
{"formula": "La2Pd3InSi4", "space_group": "P-4m2", "property": "optical response and colour of a metal", "method": {"name": "r²SCAN", "program": "dft", "known_error": "In our tests on 21 metals, its reflectance near 633 nm missed the measured one by 4 percentage points in the median, but by 19 to 28 in copper, TiN and AuAl₂, and in an earlier test by 38 in VN."}, "notes": ["The spectrum is that of independent particles, without local fields or spin–orbit coupling. The free electrons' damping isn't calculated, but taken as 0.1 eV. The transitions between bands are smeared by 0.1 eV, and their lifetimes, which would smooth peaks and dips, are left out.", "A reflectance is a flat surface's at normal incidence, and the colour is that of its mirror reflection in daylight. They and ε are means over polarisations. The film is free-standing and has that mean ε, and the sunlight is AM1.5G. The sphere is far smaller than the wavelength, and a value for a range is a mean over photon energy.", "r²SCAN misplaces the f levels of La, so the transitions from or to them are unreliable.", "The lowest plasmon is taken as the first energy at which ε₁ rises through zero with an ε₂ under 2, or under 5 if that zero is sharp. The strongest peak of energy loss can lie far higher. Over 8 eV ε₁ often grazes zero, so the plasmon can be many eV wide, and another zero could have counted. Its energy hasn't been tested against measurement."], "values": {"unscreened_plasma_energy_of_free_electrons_eV": 4.33, "least_unscreened_plasma_energy_over_polarisations_eV": 2.37, "polarisation_of_plasmon_and_onset": "across c", "lowest_plasmon_eV": 14.47, "interband_onset_eV": null, "reflectance_percent": {"450 nm": 48, "550 nm": 49, "633 nm": 46, "650 nm": 46}, "permittivity_at_633_nm": {"ε1": 4.2, "ε2": 16}, "interband_ε2": {"0.5 eV": 46, "0.75 eV": 24, "1 eV": 18, "1.25 eV": 18, "1.5 eV": 18, "2 eV": 16, "3 eV": 14, "5 eV": 7.8}, "colour_CIELAB": {"L*": 75, "a*": -2, "b*": 1, "C*": 2}, "sunlight_absorbed_by_an_opaque_piece_percent": 46, "daylight_through_a_10_nm_film_percent": 26, "width_of_hyperbolic_range_eV": 0.0, "absorption_of_a_small_sphere_in_water_um2_per_um3": {"400 to 700 nm": 15, "700 to 1350 nm": 7.2}, "mean_interband_ε2_from_800_to_2500_nm": 23}, "structure": {"cell": {"a": 4.293, "c": 10.407}, "sites": [["La", "2g", 0, 0.5, 0.2635], ["Pd", "1a", 0, 0, 0], ["Pd", "2g", 0, 0.5, 0.6137], ["In", "1b", 0.5, 0.5, 0], ["Si", "1c", 0.5, 0.5, 0.5], ["Si", "1d", 0, 0, 0.5], ["Si", "2g", 0, 0.5, 0.8484]], "relaxed_in": "r²SCAN", "starting_structure": "a guess, made by putting other elements into a known structure and scaling its cell"}, "ground_state": {"method": "r²SCAN", "program": "dft", "energy_above_hull_meV_per_atom": 33, "magnetic_order": "none"}, "notes_on_the_results": {"notes": ["The free electrons' plasma energy is 4.33 eV (5.0 across c and 2.4 along c). The plasmon is given for light polarised across c, where the crystal conducts best. That polarisation's ε₁ first rises through zero at 1.33 eV, but with an ε₂ of 16 that is too damped to count as a plasmon. The lowest zero that is sharp, or has little loss, is the plasmon at 14.47 eV.", "For light polarised across c, the ε₂ of the transitions between bands is already over 1 at 0.3 eV, the lowest energy that is looked at, so no onset is given. A clear window, in which it stays under 1 just above the plasmon, is looked for only where the plasmon lies under 5 eV.", "At 633 nm, depending on the polarisation, it reflects 44% across c and 50% along c, a contrast of 5 points by the unrounded values.", "The absorption of a small sphere of it in water has no strong, clear peak between 0.5 and 5 eV, but rises to 59 μm² per μm³ by 5 eV. The sphere's plasmon needs ε₁ near −3.5 and a small ε₂.", "From 2.69 eV to 3.82 eV, ε₁ is negative for one polarisation and positive for another, and that is the widest of several such stretches. But to count as hyperbolic it has to be larger in size than ε₂ in both, and no such range is 0.05 eV wide. Within that stretch it comes nearest at 3.22 eV, where ε is −1.7 + 12i across c and 1.9 + 14i along c."]}, "run_times": {"this_property": ["r²SCAN single point with independent-particle optics (10 atoms, 294 k-points, 147-point k-mesh for the optics, 149 bands, k·p interpolation between the k-points): 81 s on 4 vCPUs (AMD EPYC)."]}}